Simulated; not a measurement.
{"formula": "Ba8SrIn2", "space_group": "Imm2", "property": "orbital make-up of the electronic states", "method": {"name": "r²SCAN, with Löwdin's projections of the states", "program": "our DFT code", "known_error": "In our tests on 61 crystals, our DFT code and VASP agreed within 0.05 eV on a centre and 1 point on a share nine times in ten, but another choice of orbitals often changes a share by 10 to 60% of itself, and typically moves a centre by 0.1 eV, or by 0.3 for an early metal's d and 0.7 for a metal's p."}, "notes": ["Our DFT code projects the states on free atoms' orbitals, made orthogonal by Löwdin's method, and our own script averages over energy, so counts and shares are approximate.", "A shell's centre is the mean energy of the middle 80% of its filled states, over all its element's atoms, and its marks are the means around their 10% and 90% points. Its count includes its share of the bonds, so a formally empty shell has one too.", "Energies are from the Fermi level, and states are counted down to −17 eV. A shell may have gaps between its marks, so its centre is a mean and needn't be a level. Weight in a distant band can pull a mark far out, and the centre too.", "Densities of states are of both spins, and are converged to about 5%, except beside narrow peaks and in dips. Those at the Fermi level are averaged over about 0.1 eV, so beside a steep edge they take in its tail.", "The rest of the states lies in shells that aren't named, such as most elements' outer s, or in no orbital, as between the atoms. Most metals' empty p shells aren't projected on, so their neighbours' counts and shares take in part of that weight.", "The empty d shells of Ba and Sr are projected on for the shares, and not for the counts.", "The d shells of Ba and Sr are wide enough to take in part of the neighbours' states, so their weight at the Fermi level can be too high.", "These states are calculated without spin–orbit coupling, which would split Ba 5p and In 5p."], "caution": "The crystal's structure or ground state is in some doubt; see the notes after the results.", "values": {"filled_shells": {"Ba 5p": {"electrons_per_atom": 6.0, "centre_eV": -14.56, "lower_mark_eV": -14.9, "upper_mark_eV": -14.3}, "In 5s": {"electrons_per_atom": 1.7, "centre_eV": -4.82, "lower_mark_eV": -5.1, "upper_mark_eV": -3.7}, "In 5p": {"electrons_per_atom": 3.4, "centre_eV": -0.75, "lower_mark_eV": -2.2, "upper_mark_eV": -0.2}}, "states_at_the_fermi_level_per_eV_per_atom": 0.71, "mean_states_per_eV_per_atom_in_ranges_from_the_fermi_level": {"−1.5 to 0 eV": 1.05, "−0.3 to 0 eV": 1.02, "0 to 0.3 eV": 0.67, "0 to 1.5 eV": 1.37}, "shares_at_the_fermi_level_percent": {"Ba 5d": 65, "In 5p": 15, "Sr 4d": 7, "the rest": 13}, "states_at_the_fermi_level_per_eV_per_atom_of_its_element": {"Ba 5d": 0.63, "Sr 4d": 0.55, "In 5s": 0.018, "In 5p": 0.58}}, "structure": {"cell": {"a": 6.46, "b": 20.634, "c": 8.716}, "sites": [["Ba", "2a", 0, 0, 0], ["Ba", "2b", 0, 0.5, 0.2513], ["Ba", "4d", 0, 0.1763, 0.6483], ["Ba", "4d", 0, 0.2069, 0.101], ["Ba", "4d", 0, 0.3919, 0.7877], ["Sr", "2a", 0, 0, 0.446], ["In", "4d", 0, 0.3345, 0.3942]], "relaxed_in": "r²SCAN", "starting_structure": "a calculated one from the Alexandria database"}, "ground_state": {"method": "r²SCAN", "program": "our DFT code", "energy_above_hull_meV_per_atom": 84, "magnetic_order": "ferromagnetic"}, "notes_on_the_results": {"notes": ["Within 1.5 eV of the Fermi level the density of states, per eV and atom and averaged over about 0.1 eV, is highest (1.74) at +0.55 eV. Within 1.5 eV of the Fermi level it is lowest (0.56) at +0.10 eV.", "The remaining notes are on the crystal's structure and ground state.", "DFT often gives a metal weak moments that the real one lacks, so this one's may not be real."]}, "run_times": {"this_property": ["Our DFT code, r²SCAN single point with density of states, 2 runs (11 atoms, 6×6×6 k-mesh, 11×11×11 k-mesh for the density of states, spin-polarised): 20 to 21 min each on 16 vCPUs (AMD EPYC).", "Our DFT code, r²SCAN single point with density of states, 2 runs (11 atoms, 9×9×9 k-mesh, 11×11×11 k-mesh for the density of states, spin-polarised): 20 min each on 32 vCPUs (AMD EPYC).", "Together these used 32 vCPU-hours.", "Of these, the runs added for the analysis of the shells (methods run: r²SCAN) used 16 vCPU-hours.", "Of these, the runs added for the analysis of the Fermi level (methods run: r²SCAN) used 16 vCPU-hours.", "A calculation may also rest on runs that weren't added for it."]}}